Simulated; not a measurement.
{"material": "Zr₂Cu on AlGaN₂(10-10)", "family": "contacts to nitride semiconductors", "design": {"semiconductor": "AlGaN2", "face": "(10-10)", "contact": "Zr2Cu"}, "name": "Zr₂Cu on AlGaN₂(10-10)", "semiconductor": "AlGaN2", "semiconductor_face": "(10-10)", "contact": "Zr2Cu", "contact_structure": "relaxed from COD 1524981", "contact_space_group": "I4/mmm", "spin": "none, so any magnetic order is left out", "terminating_element": null, "segregated_element": null, "method": "Periodic cells of alternating semiconductor and contact, each with two interfaces and its own orientation of the contact, which takes the strain. The learned potential PET-MAD chose each cell's endings and arrangement. Our DFT code then relaxed all but the semiconductor's middle in r²SCAN (PAW, 480 eV). A barrier joins r²SCAN's Fermi level to the bulk's HSE06 band edges through the electrostatic potential in that middle, with spin–orbit coupling in the valence edge. It is the named face's, and the interface energy is the mean of that face's and the opposite one's. The interface energy is against the bulk semiconductor and the strained contact, whose strain energy is the learned potential's, at the chemical potentials given, which are in the middle of any range that is left free, and against the pure element for any added atoms. That with no reservoir has each cell at the potentials that favour it least, of those that the two crystals allow with the difference between the two mixed elements held as given. A relaxation has settled once its forces are under 0.12 eV/Å and the next step promises under 0.03 eV, or once they are under 0.35 eV/Å and two steps have gained under 0.03 eV.", "check_against_measurements": {"summary": "This method failed its comparison with measurements on such contacts. Against published electron barriers of 13 contacts on GaN and AlN, it was 1.16 eV off (root mean square), though studies of n-type and p-type layers differ by more than that among themselves. Within one study, the difference between two contacts was 1.00 eV off, which is worse than the 0.42 eV of predicting none. AlGaN₂, BN, most compounds and interface energies are unchecked. That comparison came before the search was made to favour stoichiometric faces, and a rerun of most of its cases was still worse than predicting none. The calculated gaps of GaN and AlN are 3.15 and 5.61 eV, against a measured 3.43 (Liu et al., MRS Proceedings) and 6.02 (Physical Review B 82, 075208, 2010). So these values are this method's, and aren't known to be a real contact's.", "properties": {}}, "notes": ["this face is nonpolar, but the ordered crystal's two sides differ, so the barrier is one side's, and is rough, as the potential's slope in the semiconductor's middle is followed in a straight line to the face", "every interface is clean and at 0 K; the search lets the outer 3 to 4 Å of each crystal mix, which for a reactive metal can take up most or all of the contact, as that may be only 11 Å thick", "the search is short and can miss the lowest arrangement, and the barriers have no image lowering or band bending", "the k-mesh is shifted to leave out the zone's centre, so states at a band's very edge aren't sampled; a negative barrier means that the Fermi level lies in the band, and its size is rough", "VASP supplied the band edges' small steps from the k-mesh to the true extrema, and the spin–orbit shift", "the two mixed elements' chemical potentials differ as the energies of formation of AlN and GaN do, or as nearly as the contact allows", "in choosing the cells, any more or less N than a stoichiometric face has was priced at whichever end of the semiconductor's range of chemical potentials favours it least", "AlGaN₂ is an ordered crystal, which stands for the alloy with equal parts"], "caution": "Some of these results are doubtful; see the notes after them.", "electron_barrier_eV": 1.13, "hole_barrier_eV": 3.05, "hse06_band_gap_eV": 4.18, "interface_energy_J_per_m2": -1.78, "interface_energy_with_no_reservoir_J_per_m2": -0.89, "values_are": "means over the cells", "cells_without_a_result": 0, "barrier_standard_error_eV": 0.27, "barrier_standard_error_is": "from the 0.27 eV by which such a contact's cells usually scatter", "chemical_potentials_against_the_elements_eV": {"Al": -2.6, "Ga": -0.65, "N": -0.65, "Zr": -0.1, "Cu": -0.2}, "cells": [{"contact_face": "(001)", "contact_strains_percent": [5.6, -2.2], "area_angstrom2": 64.1, "formula": "Al32Cu12Ga32N73Zr37", "electron_barrier_eV": 1.13, "hole_barrier_eV": 3.05, "interface_energy_J_per_m2": -1.78, "rough_electron_barrier_at_the_opposite_face_eV": 1.27, "k_mesh": [4, 4, 1], "largest_force_eV_per_angstrom": 0.105, "relaxation_settled": true, "thickest_mixed_layer_angstrom": 3.3, "contact_atoms": 49, "contact_atoms_over_3.6_angstrom_from_the_semiconductors": 23, "structure_from_the_learned_potential": {"lattice_angstrom": [[6.291, 0.0, 0.0], [0.0, 10.195, 0.0], [1.564, 2.477, 38.106]], "species": ["Zr", "Zr", "Zr", "N", "N", "Zr", "Zr", "Zr", "N", "N", "Zr", "Zr", "Zr", "Zr", "N", "Zr", "Ga", "Ga", "Ga", "N", "N", "N", "N", "N", "N", "N", "Al", "Al", "N", "Al", "Al", "N", "N", "Ga", "Ga", "N", "Ga", "N", "Ga", "Al", "N", "Al", "N", "Al", "N", "Al", "N", "Ga", "N", "Ga", "N", "Ga", "N", "Ga", "N", "Al", "N", "Al", "N", "Al", "N", "Al", "N", "Ga", "N", "Ga", "N", "Ga", "N", "Ga", "N", "Al", "N", "Al", "N", "Al", "N", "Al", "N", "Ga", "N", "Ga", "N", "Ga", "N", "Ga", "N", "Al", "N", "Al", "N", "Al", "N", "Al", "N", "Ga", "N", "Ga", "N", "Ga", "N", "Ga", "N", "Al", "N", "Al", "N", "Al", "N", "Al", "N", "Ga", "N", "Ga", "N", "Ga", "N", "Ga", "N", "Al", "Al", "Al", "Al", "N", "N", "N", "N", "Ga", "Ga", "N", "N", "N", "N", "Ga", "Ga", "N", "N", "Al", "Al", "Al", "Al", "N", "N", "N", "N", "N", "N", "Zr", "Zr", "Zr", "Zr", "Zr", "Zr", "Zr", "Zr", "Ga", "Zr", "Zr", "Zr", "Zr", "Zr", "Zr", "Cu", "Cu", "Cu", "Cu", "Cu", "Cu", "Zr", "Zr", "Zr", "Zr", "Zr", "Zr", "Zr", "Zr", "Zr", "Zr", "Zr", "Zr", "Cu", "Cu", "Cu", "Cu", "Cu", "Cu"], "cartesian_positions_angstrom": [[4.708, 5.433, -14.433], [1.589, 5.465, -14.396], [1.57, 8.645, -13.682], [0.012, 4.092, -13.944], [3.144, 4.02, -13.828], [4.759, 2.518, -13.667], [4.73, 8.482, -13.516], [1.553, 2.504, -13.661], [3.218, 8.338, -11.815], [6.198, 8.358, -11.81], [3.162, 0.337, -11.663], [0.008, 0.457, -11.655], [6.29, 4.881, -11.744], [3.17, 4.962, -11.73], [0.041, 2.686, -11.648], [1.555, 7.821, -10.634], [4.727, 7.658, -10.597], [4.582, 2.637, -10.521], [1.708, 2.569, -10.505], [4.733, 5.737, -10.441], [1.565, 5.73, -10.443], [4.695, 0.663, -10.307], [1.6, 0.487, -10.293], [4.716, 8.306, -8.756], [1.562, 3.206, -8.69], [4.729, 3.233, -8.687], [4.725, 5.128, -8.636], [1.571, 5.114, -8.631], [1.57, 8.33, -8.597], [4.715, 10.205, -8.567], [1.577, 10.21, -8.493], [3.147, 5.676, -7.729], [0.001, 5.68, -7.723], [6.273, 7.633, -7.72], [3.16, 7.63, -7.725], [6.277, 0.585, -7.678], [6.283, 2.542, -7.736], [3.159, 0.594, -7.67], [3.153, 2.557, -7.726], [3.151, 0.008, -5.866], [3.154, 8.307, -5.93], [3.147, 5.107, -5.891], [3.145, 3.216, -5.927], [-0.004, 0.009, -5.868], [-0.009, 8.309, -5.927], [0.0, 5.104, -5.89], [-0.0, 3.212, -5.931], [1.573, 7.647, -4.994], [1.573, 5.681, -4.994], [1.573, 2.55, -4.994], [1.573, 0.584, -4.994], [4.718, 7.647, -4.994], [4.718, 5.681, -4.994], [4.718, 2.55, -4.994], [4.718, 0.584, -4.994], [4.718, 0.012, -3.178], [4.718, 8.314, -3.178], [4.718, 5.109, -3.178], [4.718, 3.217, -3.178], [1.573, 0.012, -3.178], [1.573, 8.314, -3.178], [1.573, 5.109, -3.178], [1.573, 3.217, -3.178], [3.145, 7.647, -2.27], [3.145, 5.681, -2.27], [3.145, 2.55, -2.27], [3.145, 0.584, -2.27], [0.0, 7.647, -2.27], [0.0, 5.681, -2.27], [0.0, 2.55, -2.27], [0.0, 0.584, -2.27], [0.0, 0.012, -0.454], [0.0, 8.314, -0.454], [0.0, 5.109, -0.454], [0.0, 3.217, -0.454], [3.145, 0.012, -0.454], [3.145, 8.314, -0.454], [3.145, 5.109, -0.454], [3.145, 3.217, -0.454], [4.718, 7.647, 0.454], [4.718, 5.681, 0.454], [4.718, 2.55, 0.454], [4.718, 0.584, 0.454], [1.573, 7.647, 0.454], [1.573, 5.681, 0.454], [1.573, 2.55, 0.454], [1.573, 0.584, 0.454], [1.573, 0.012, 2.27], [1.573, 8.314, 2.27], [1.573, 5.109, 2.27], [1.573, 3.217, 2.27], [4.718, 0.012, 2.27], [4.718, 8.314, 2.27], [4.718, 5.109, 2.27], [4.718, 3.217, 2.27], [0.0, 7.647, 3.178], [0.0, 5.681, 3.178], [0.0, 2.55, 3.178], [0.0, 0.584, 3.178], [3.145, 7.647, 3.178], [3.145, 5.681, 3.178], [3.145, 2.55, 3.178], [3.145, 0.584, 3.178], [3.145, 0.012, 4.994], [3.145, 8.314, 4.994], [3.145, 5.109, 4.994], [3.145, 3.217, 4.994], [0.0, 0.012, 4.994], [0.0, 8.314, 4.994], [0.0, 5.109, 4.994], [0.0, 3.217, 4.994], [1.573, 7.653, 5.891], [1.572, 5.688, 5.913], [1.573, 2.551, 5.877], [1.572, 0.587, 5.921], [4.718, 7.653, 5.891], [4.718, 5.688, 5.913], [4.718, 2.551, 5.877], [4.718, 0.587, 5.921], [4.719, 5.109, 7.699], [1.574, 5.109, 7.699], [4.72, 10.2, 7.712], [1.573, 10.199, 7.712], [1.572, 3.214, 7.711], [4.717, 3.215, 7.711], [1.573, 8.313, 7.74], [4.717, 8.314, 7.739], [6.29, 2.542, 8.579], [3.145, 2.543, 8.582], [3.146, 5.698, 8.628], [6.291, 5.7, 8.628], [3.145, 0.578, 8.654], [6.291, 0.582, 8.655], [3.146, 7.654, 8.626], [6.29, 7.661, 8.633], [6.289, 3.267, 10.386], [3.144, 3.271, 10.388], [0.001, 5.165, 10.404], [3.148, 5.169, 10.407], [3.147, 10.197, 10.438], [6.291, 10.202, 10.442], [6.287, 8.305, 10.48], [3.147, 8.28, 10.491], [1.578, 0.499, 11.474], [4.713, 0.499, 11.475], [4.723, 5.574, 11.478], [1.57, 5.576, 11.476], [1.573, 2.747, 11.652], [4.717, 2.75, 11.655], [1.576, 7.818, 11.822], [4.719, 7.821, 11.833], [6.29, 5.155, 13.326], [6.286, 0.633, 13.358], [3.145, 5.25, 13.332], [3.142, 0.508, 13.346], [3.136, 7.984, 14.097], [1.576, 2.889, 15.003], [4.707, 2.888, 15.003], [4.758, 6.307, 15.651], [1.535, 6.298, 15.665], [4.754, 9.634, 15.681], [1.528, 9.637, 15.684], [3.149, 4.334, 16.836], [3.14, 1.426, 16.794], [3.136, 7.958, 17.41], [6.283, 4.297, 16.842], [6.285, 1.466, 16.787], [6.292, 7.955, 17.41], [4.712, 2.84, 18.655], [4.714, 9.851, 18.765], [4.714, 6.087, 18.793], [1.569, 2.845, 18.652], [1.56, 9.854, 18.767], [1.572, 6.088, 18.813], [3.142, 4.352, 20.922], [3.138, 1.28, 20.941], [3.148, 8.025, 20.716], [6.286, 4.384, 20.906], [6.286, 1.3, 20.965], [6.281, 8.014, 20.698], [1.593, 6.143, 22.156], [1.515, 2.827, 23.111], [1.556, 9.878, 22.449], [4.691, 6.128, 22.198], [4.756, 2.853, 23.092], [4.722, 9.881, 22.438]]}, "structure_relaxed_in_r2scan": {"lattice_angstrom": [[6.291, 0.0, 0.0], [0.0, 10.195, 0.0], [1.553, 2.474, 37.98]], "species": ["Zr", "Zr", "Zr", "N", "N", "Zr", "Zr", "Zr", "N", "N", "Zr", "Zr", "Zr", "Zr", "N", "Zr", "Ga", "Ga", "Ga", "N", "N", "N", "N", "N", "N", "N", "Al", "Al", "N", "Al", "Al", "N", "N", "Ga", "Ga", "N", "Ga", "N", "Ga", "Al", "N", "Al", "N", "Al", "N", "Al", "N", "Ga", "N", "Ga", "N", "Ga", "N", "Ga", "N", "Al", "N", "Al", "N", "Al", "N", "Al", "N", "Ga", "N", "Ga", "N", "Ga", "N", "Ga", "N", "Al", "N", "Al", "N", "Al", "N", "Al", "N", "Ga", "N", "Ga", "N", "Ga", "N", "Ga", "N", "Al", "N", "Al", "N", "Al", "N", "Al", "N", "Ga", "N", "Ga", "N", "Ga", "N", "Ga", "N", "Al", "N", "Al", "N", "Al", "N", "Al", "N", "Ga", "N", "Ga", "N", "Ga", "N", "Ga", "N", "Al", "Al", "Al", "Al", "N", "N", "N", "N", "Ga", "Ga", "N", "N", "N", "N", "Ga", "Ga", "N", "N", "Al", "Al", "Al", "Al", "N", "N", "N", "N", "N", "N", "Zr", "Zr", "Zr", "Zr", "Zr", "Zr", "Zr", "Zr", "Ga", "Zr", "Zr", "Zr", "Zr", "Zr", "Zr", "Cu", "Cu", "Cu", "Cu", "Cu", "Cu", "Zr", "Zr", "Zr", "Zr", "Zr", "Zr", "Zr", "Zr", "Zr", "Zr", "Zr", "Zr", "Cu", "Cu", "Cu", "Cu", "Cu", "Cu"], "cartesian_positions_angstrom": [[4.726, 5.394, -14.39], [1.604, 5.503, -14.318], [1.567, 8.67, -13.722], [0.049, 4.079, -13.968], [3.159, 4.007, -13.804], [4.77, 2.53, -13.686], [4.738, 8.286, -13.439], [1.593, 2.537, -13.664], [3.241, 8.298, -11.767], [6.193, 8.377, -11.785], [3.179, 0.265, -11.693], [0.012, 0.45, -11.65], [6.276, 4.804, -11.714], [3.183, 4.912, -11.663], [0.082, 2.581, -11.775], [1.55, 7.765, -10.659], [4.736, 7.648, -10.565], [4.58, 2.679, -10.593], [1.757, 2.608, -10.569], [4.75, 5.757, -10.393], [1.553, 5.713, -10.404], [4.67, 0.685, -10.325], [1.631, 0.515, -10.318], [4.72, 8.331, -8.717], [1.561, 3.197, -8.679], [4.729, 3.229, -8.673], [4.726, 5.125, -8.63], [1.567, 5.105, -8.626], [1.571, 8.326, -8.6], [4.71, 10.229, -8.588], [1.58, 10.213, -8.533], [3.145, 5.684, -7.711], [0.002, 5.687, -7.7], [6.277, 7.64, -7.728], [3.159, 7.637, -7.736], [6.283, 0.589, -7.682], [6.283, 2.547, -7.754], [3.153, 0.599, -7.668], [3.153, 2.56, -7.746], [3.149, 0.011, -5.883], [3.152, 8.308, -5.914], [3.146, 5.108, -5.902], [3.145, 3.214, -5.915], [-0.003, 0.012, -5.887], [-0.007, 8.31, -5.91], [-0.0, 5.102, -5.899], [0.0, 3.208, -5.915], [1.573, 7.647, -4.994], [1.573, 5.681, -4.994], [1.573, 2.55, -4.994], [1.573, 0.584, -4.994], [4.718, 7.647, -4.994], [4.718, 5.681, -4.994], [4.718, 2.55, -4.994], [4.718, 0.584, -4.994], [4.718, 0.012, -3.178], [4.718, 8.314, -3.178], [4.718, 5.109, -3.178], [4.718, 3.217, -3.178], [1.573, 0.012, -3.178], [1.573, 8.314, -3.178], [1.573, 5.109, -3.178], [1.573, 3.217, -3.178], [3.145, 7.647, -2.27], [3.145, 5.681, -2.27], [3.145, 2.55, -2.27], [3.145, 0.584, -2.27], [0.0, 7.647, -2.27], [0.0, 5.681, -2.27], [0.0, 2.55, -2.27], [0.0, 0.584, -2.27], [0.0, 0.012, -0.454], [0.0, 8.314, -0.454], [0.0, 5.109, -0.454], [0.0, 3.217, -0.454], [3.145, 0.012, -0.454], [3.145, 8.314, -0.454], [3.145, 5.109, -0.454], [3.145, 3.217, -0.454], [4.718, 7.647, 0.454], [4.718, 5.681, 0.454], [4.718, 2.55, 0.454], [4.718, 0.584, 0.454], [1.573, 7.647, 0.454], [1.573, 5.681, 0.454], [1.573, 2.55, 0.454], [1.573, 0.584, 0.454], [1.573, 0.012, 2.27], [1.573, 8.314, 2.27], [1.573, 5.109, 2.27], [1.573, 3.217, 2.27], [4.718, 0.012, 2.27], [4.718, 8.314, 2.27], [4.718, 5.109, 2.27], [4.718, 3.217, 2.27], [0.0, 7.647, 3.178], [0.0, 5.681, 3.178], [0.0, 2.55, 3.178], [0.0, 0.584, 3.178], [3.145, 7.647, 3.178], [3.145, 5.681, 3.178], [3.145, 2.55, 3.178], [3.145, 0.584, 3.178], [3.145, 0.012, 4.994], [3.145, 8.314, 4.994], [3.145, 5.109, 4.994], [3.145, 3.217, 4.994], [0.0, 0.012, 4.994], [0.0, 8.314, 4.994], [0.0, 5.109, 4.994], [0.0, 3.217, 4.994], [1.572, 7.651, 5.904], [1.572, 5.688, 5.9], [1.573, 2.552, 5.897], [1.573, 0.59, 5.903], [4.719, 7.651, 5.904], [4.718, 5.688, 5.9], [4.718, 2.552, 5.897], [4.718, 0.59, 5.903], [4.719, 5.114, 7.712], [1.572, 5.114, 7.712], [4.719, 10.207, 7.718], [1.572, 10.207, 7.718], [1.574, 3.219, 7.709], [4.717, 3.219, 7.709], [1.572, 8.318, 7.716], [4.719, 8.318, 7.716], [6.291, 2.552, 8.611], [3.146, 2.551, 8.62], [3.146, 5.699, 8.609], [6.291, 5.705, 8.613], [3.146, 0.593, 8.627], [6.291, 0.599, 8.625], [3.145, 7.653, 8.628], [6.291, 7.663, 8.645], [6.29, 3.264, 10.393], [3.147, 3.264, 10.403], [0.001, 5.184, 10.42], [3.145, 5.183, 10.418], [3.146, 10.206, 10.428], [6.29, 10.225, 10.432], [6.291, 8.341, 10.435], [3.145, 8.295, 10.429], [1.58, 0.502, 11.439], [4.71, 0.504, 11.44], [4.72, 5.612, 11.446], [1.57, 5.617, 11.444], [1.564, 2.822, 11.695], [4.727, 2.828, 11.704], [1.582, 7.936, 11.816], [4.709, 7.935, 11.812], [6.289, 5.362, 13.328], [6.29, 0.552, 13.341], [3.144, 5.359, 13.307], [3.145, 0.493, 13.311], [3.15, 8.008, 14.072], [1.565, 2.967, 14.866], [4.718, 2.968, 14.881], [4.726, 6.338, 15.722], [1.563, 6.332, 15.72], [4.741, 9.665, 15.675], [1.545, 9.649, 15.67], [3.138, 4.259, 16.723], [3.124, 1.538, 16.643], [3.122, 7.912, 17.552], [6.293, 4.264, 16.764], [6.308, 1.55, 16.657], [6.308, 7.907, 17.537], [4.708, 2.859, 18.59], [4.725, 9.919, 18.657], [4.707, 5.977, 18.858], [1.576, 2.866, 18.599], [1.557, 9.937, 18.664], [1.579, 5.976, 18.877], [3.14, 4.102, 21.088], [3.14, 1.172, 20.865], [3.144, 8.089, 20.558], [6.281, 4.339, 20.976], [6.281, 1.359, 20.94], [6.281, 8.073, 20.559], [1.705, 6.217, 22.005], [1.344, 2.752, 23.141], [1.462, 9.817, 22.279], [4.572, 6.238, 21.965], [4.932, 2.785, 23.133], [4.817, 9.788, 22.265]]}}], "notes_on_the_results": {"notes": ["in cell 1 the two interfaces together hold much more N than the semiconductor's formula gives, as the search could add and remove atoms; a real contact with less N to draw on could have another barrier", "in its cell the two crystals have mixed, so the interface isn't abrupt: the barrier there is that of the mixed layer found, and not of the contact's own crystal and face, and the interface energy includes the heat of that reaction, as far as this thin cell and short search let it go", "the search could add or remove atoms at the chemical potentials given, as if from a reservoir, and the interface energy includes what that gained; had the two crystals been their only source, with pure elements left over or the alloy's proportions shifted, the same cells would give −0.89 J/m², or less if those elements reacted in turn"]}, "run_times": ["structure search with the learned potential PET-MAD (186 atoms): 608 s on 16 vCPUs (Intel Xeon).", "r²SCAN relaxation in our DFT code (186 atoms): 276 s on 16 vCPUs (AMD EPYC).", "r²SCAN single point in our DFT code (186 atoms): 1,185 s on 16 vCPUs (AMD EPYC)."]}